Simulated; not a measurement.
{"formula": "MgPtSn", "space_group": "F-43m", "property": "relaxed structure and formation energy", "method": {"name": "r²SCAN", "program": "our DFT code", "known_error": "On alloys and other crystals with few anions or none in our tests, it missed measured formation enthalpies by 0.05 eV per atom and volumes by 1.5% on average. Its competing phases and elements may have used any of our builds. Put on one zero, their energies agreed within 0.13 meV per atom in nine of ten, but about one magnetic run in fifty ended in another state."}, "notes": ["A learned potential took the relaxation's first steps, and DFT finished it. No distortion of lower symmetry was looked for, except any that an order of spins or orbitals brings, so the crystal may be unstable against one.", "The values with spin–orbit coupling rest on a further run, with no atom moved. All the others leave it out. In our tests on six compounds, our DFT code and VASP differed by 0.01 eV per atom on average in the coupling's effect on the formation energy.", "The hull is built from a list of measured and predicted phases of these elements, in the same method. Most of those were relaxed by a learned potential and then loosely by DFT, which in a few left the potential's cell as it was.", "In our tests the cohesive energies of 22 transition metals missed by 0.4 eV per atom on average, and a compound carries its elements' errors in proportion.", "The states at the Fermi level are averaged over about 0.1 eV.", "The formation energy is relative to hcp Mg, fcc Pt and grey Sn.", "r²SCAN puts grey tin, the reference for Sn, about 0.1 eV per atom too far below white tin, the metal (against the real difference in Mehl et al., arXiv:2010.07168). So a metal's formation energy can be about 0.1 eV too high for each Sn atom, as our fit to measured intermetallics also finds, with a wide scatter. That changes its energy above the hull only where elemental Sn is a competing phase."], "structure": {"cell": {"a": 6.297}, "sites": [["Mg", "4a", 0, 0, 0], ["Pt", "4c", 0.25, 0.25, 0.25], ["Sn", "4b", 0.5, 0.5, 0.5]], "relaxed_in": "r²SCAN", "before_relaxation": {"source": "a calculated one from the Open Quantum Materials Database", "space_group": "F-43m", "cell": {"a": 6.344}, "sites": [["Mg", "4a", 0, 0, 0], ["Pt", "4c", 0.25, 0.25, 0.25], ["Sn", "4b", 0.5, 0.5, 0.5]]}}, "values": {"formation_energy_eV_per_atom": -0.731, "energy_above_hull_meV_per_atom": 0, "cohesive_energy_eV_per_atom": 4.28, "band_gap_eV": 0.0, "states_at_fermi_level_per_eV_per_atom": 0.41, "unenhanced_sommerfeld_coefficient_mJ_per_K2_per_mol_of_atoms": 0.97, "density_g_per_cm3": 8.99, "volume_Å3_per_atom": 20.81, "magnetic_order": "none", "formation_energy_with_spin_orbit_eV_per_atom": -0.709, "band_gap_with_spin_orbit_eV": 0.0, "states_at_fermi_level_with_spin_orbit_per_eV_per_atom": 0.42, "dimensions_of_bonding": 3, "is_polar": false, "nearest_neighbours_Å": {"Mg–Pt": 2.73, "Pt–Sn": 2.73}, "neighbours": {"Mg": "4 Pt at 2.73 Å and 6 Sn at 3.15 Å", "Pt": "4 Sn at 2.73 Å and 4 Mg at 2.73 Å", "Sn": "4 Pt at 2.73 Å and 6 Mg at 3.15 Å"}, "lowest_mixture_of_other_formulas": [{"formula": "Mg4Pt5Sn6", "space_group": "R3m", "share_of_atoms": 0.769, "formation_energy_eV_per_atom": -0.687, "structure_is_from": "the Materials Project"}, {"formula": "Mg3Pt2", "space_group": "C2/c", "share_of_atoms": 0.128, "formation_energy_eV_per_atom": -0.82, "structure_is_from": "our own calculations"}, {"formula": "Mg2PtSn", "space_group": "Cmc2_1", "share_of_atoms": 0.103, "formation_energy_eV_per_atom": -0.617, "structure_is_by_analogy": true}], "energy_above_that_mixture_meV_per_atom": -34}, "notes_on_the_results": {"notes": ["Another structure of this formula, one built by analogy with a form of CaPtSn, in space group Pnma, lies 94 meV per atom above the crystal.", "The relaxed crystal is itself among the listed phases, one from OQMD.", "No lower state came from starting with parallel or opposed spins."]}, "run_times": {"relaxation_and_ground_state": ["The learned potential PET-MAD, first guess at the structure, which DFT may not use (3 atoms): 11 s on 4 vCPUs (AMD EPYC).", "Our DFT code, r²SCAN single point, 7 runs: from 3 s (3 atoms, 8×8×8 k-mesh, light settings) to 16 s (6 atoms, 256 k-points, spin-polarised, light settings) on 4 vCPUs (Intel Xeon), summing to 54 s.", "Our DFT code, r²SCAN relaxation, 2 runs (3 atoms, 4 steps): 5 s (9×9×9 k-mesh) and 9 s (15×15×15 k-mesh) on 4 vCPUs.", "Our DFT code, r²SCAN single point with band energies (3 atoms, 9×9×9 k-mesh, bands at 132 k-points): 5 s on 4 vCPUs (AMD EPYC 9R45).", "Our DFT code, r²SCAN single point with density of states (3 atoms, 13×13×13 k-mesh): 5 s on 4 vCPUs (Intel Xeon 6975P-C).", "Our DFT code, r²SCAN+SOC single point with density of states (3 atoms, 13×13×13 k-mesh): 23 s on 4 vCPUs (Intel Xeon 6975P-C).", "Together these used 7.5 vCPU-minutes."]}}